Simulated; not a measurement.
{"formula": "Cu2MgGeSe4", "space_group": "I-42m", "property": "surface energy and band edges", "of": {"face": "(1 0 1)", "terminations": ["half a plane of Mg, with Se at 0.67 Å beneath it as cut", "half a plane of Mg, with Se at 0.67 Å beneath it as cut"]}, "method": {"name": "r²SCAN on a slab, with HSE06 for the band edges that are marked so", "program": "dft", "known_error": "In our tests on ten faces, ionisation energies were on average 0.4 eV off in HSE06 and 0.8 in r²SCAN, and up to 1.1 and 1.7 too low (MgO), and seven faces' affinities 0.3 and 0.4 eV off on average, and up to 0.9 and 1.2; the surface energy is untested."}, "notes": ["The band edges are the crystal's own, and leave out the face's states in the gap, which either side may hold.", "The cut leaves half of one plane on each side, and a face that ends in a whole plane can have very different values.", "The cut breaks 5.6 Cu–Se (2.41 Å) and 5.6 Mg–Se (2.59 Å) bonds per nm², for the two new faces together.", "The slab's two sides end in the same planes, but their atoms may lie differently, so its energy and stress are their means, and any pair of numbers has one for each.", "The slab is bare and stoichiometric. A learned potential (PET-OMat) chose its cut and starting positions, from which r²SCAN relaxed it, with its middle held. A reconstruction may have been missed.", "The remaining notes are on the crystal's structure and ground state.", "r²SCAN puts Cu's and Ag's filled d levels too high, so such a compound's gap is typically 0.6 to 1.1 eV too narrow, and can close."], "caution": "Some of these results are doubtful; see the notes after them.", "values": {"mean_surface_energy_J_per_m2": 0.52, "ionisation_energy_eV": [5.41, 5.43], "electron_affinity_eV": [4.95, 4.97], "ionisation_energy_hse06_eV": [6.02, 6.03], "electron_affinity_hse06_eV": [4.8, 4.81], "filled_surface_states_above_valence_top_eV": 0.12, "mean_tensile_surface_stress_averaged_over_directions_N_per_m": -0.5, "outer_atoms_move_out_from_slab_middle_A": [{"Mg": -2.05}, {"Mg": -2.05}]}, "structure": {"cell": {"a": 5.72, "c": 11.06}, "sites": [["Cu", "4d", 0, 0.5, 0.25], ["Mg", "2a", 0, 0, 0], ["Ge", "2b", 0, 0, 0.5], ["Se", "8i", 0.2357, 0.2357, 0.3678]], "relaxed_in": "r²SCAN", "starting_structure": "a calculated one, made by putting other elements into a structure from the Materials Project or the Crystallography Open Database and relaxing it with the learned potential PET-OMat", "slab": {"atoms": 64, "thickness_A": 20.3, "surface_cell": {"a": 6.85, "b": 10.6, "gamma": 101.3}}}, "ground_state": {"method": "r²SCAN", "program": "dft", "energy_above_hull_meV_per_atom": 18, "magnetic_order": "none"}, "notes_on_the_results": {"notes": ["Relaxing forms new Cu–Mg bonds of 2.56 Å.", "It moves Mg atoms by up to 2.3 Å, so the values are of a face that has rearranged, and may no longer end as it was cut.", "Another cut of this face gives 0.55 J/m².", "Another cut of this face gives 0.6 J/m², as the mean of its two sides.", "Another cut of this face, which the learned potential puts about as low or lower, wasn't calculated to the end or failed a check."]}, "run_times": {"this_property": ["The learned potential PET-OMat, first guess at the structure, which DFT may not use (8 atoms): 10 s on 4 vCPUs (AMD EPYC).", "The learned potential PET-OMat, screening and relaxations of candidate slabs, 4 runs (at most 128 atoms): from 47 s (1 face) to 3.7 min (13 faces) on 16 vCPUs (Intel Xeon), summing to 6.7 min.", "r²SCAN relaxation in a fixed cell (24 atoms, 16 k-points, cell with vacuum, 5 steps): 69 s on 4 vCPUs (Intel Xeon 6975P-C).", "r²SCAN single point, 2 runs: 18 s (8 atoms, 175 k-points) and 38 s (24 atoms, 25 k-points, cell with vacuum) on 4 vCPUs.", "r²SCAN relaxation in a fixed cell, 10 runs (cell with vacuum): from 26 s (32 atoms, 16 k-points, 2 steps) to 3.9 min (64 atoms, 12 k-points, 7 steps) on 16 vCPUs (AMD EPYC), summing to 12 min.", "r²SCAN single point, 23 runs: from 16 s (48 atoms, 6 k-points, cell with vacuum) to 4.1 min (64 atoms, 48 k-points, cell with vacuum) on 16 vCPUs (AMD EPYC), summing to 32 min.", "r²SCAN single point, 10 runs: from 17 s (24 atoms, 9 k-points, cell with vacuum) to 3.1 min (8 atoms, 1,120 k-points) on 4 vCPUs (AMD EPYC), summing to 11 min.", "r²SCAN single point with band energies, 4 runs (cell with vacuum): from 41 s (32 atoms, 25 k-points, bands at 28 k-points) to 3.1 min (64 atoms, 15 k-points, bands at 17 k-points) on 16 vCPUs (AMD EPYC), summing to 7.3 min.", "r²SCAN single point with band energies, 2 runs (8 atoms, bands at 1 k-point): 7 s (75 k-points) and 9 s (5×5×5 k-mesh) on 4 vCPUs (AMD EPYC).", "HSE06 single point with band energies (8 atoms, 75 k-points, bands at 1 k-point): 19 s on 16 vCPUs (AMD EPYC).", "HSE06 single point, 5 runs (cell with vacuum): from 58 s (24 atoms, 9 k-points) to 5.0 min (48 atoms, 6 k-points) on 16 vCPUs (AMD EPYC), summing to 12 min.", "Together these used 20 vCPU-hours.", "These runs were for 7 cuts of its faces together."]}}